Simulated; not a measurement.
{"formula": "K3BeZr6Cl15", "space_group": "C2/c", "property": "orbital make-up of the electronic states", "method": {"name": "r²SCAN+rVV10, with Löwdin's projections of the states", "program": "our DFT code", "known_error": "In our tests on 61 crystals, our DFT code and VASP agreed within 0.05 eV on a centre and 1 point on a share nine times in ten, but another choice of orbitals often changes a share by 10 to 60% of itself, and typically moves a centre by 0.1 eV, or by 0.3 for an early metal's d and 0.7 for a metal's p."}, "notes": ["Our DFT code projects the states on free atoms' orbitals, made orthogonal by Löwdin's method, and our own script averages over energy, so counts and shares are approximate.", "A shell's centre is the mean energy of the middle 80% of its filled states, over all its element's atoms, and its marks are the means around their 10% and 90% points. Its count includes its share of the bonds, so a formally empty shell has one too.", "Energies are from the valence-band top, and states are counted down to −17 eV. A shell may have gaps between its marks, so its centre is a mean and needn't be a level. Weight in a distant band can pull a mark far out, and the centre too.", "The shares of the highest filled and the lowest empty state are means over any states that are degenerate with them. Those within 0.3 eV can differ, since a flatter band nearby can outweigh that state.", "The rest of the states lies in shells that aren't named, such as most elements' outer s, or in no orbital, as between the atoms. Most metals' empty p shells aren't projected on, so their neighbours' counts and shares take in part of that weight.", "The remaining notes are on the crystal's structure and ground state.", "The gap of a halide in r²SCAN+rVV10 is typically 25 to 35% too narrow, by our tests."], "structure": {"cell": {"a": 16.26, "b": 11.357, "c": 13.969, "beta": 92.52}, "sites": [["K", "4e", 0, 0.0573, 0.25], ["K", "8f", 0.1142, 0.2415, 0.5636], ["Be", "4c", 0.25, 0.25, 0], ["Zr", "8f", 0.1335, 0.1343, 0.9996], ["Zr", "8f", 0.1867, 0.3883, 0.0973], ["Zr", "8f", 0.197, 0.3485, 0.8631], ["Cl", "4a", 0, 0, 0], ["Cl", "8f", 0.048, 0.2729, 0.104], ["Cl", "8f", 0.0642, 0.2203, 0.8471], ["Cl", "8f", 0.12, 0.4495, 0.7083], ["Cl", "8f", 0.1225, 0.4905, 0.4565], ["Cl", "8f", 0.1744, 0.0161, 0.1501], ["Cl", "8f", 0.1899, 0.036, 0.4002], ["Cl", "8f", 0.2327, 0.2856, 0.2557]], "relaxed_in": "r²SCAN+rVV10", "starting_structure": "a measured one from the Crystallography Open Database"}, "values": {"filled_shells": {"K 3p": {"electrons_per_atom": 6.0, "centre_eV": -14.97, "lower_mark_eV": -15.1, "upper_mark_eV": -14.9}, "Zr 4d": {"electrons_per_atom": 2.7, "centre_eV": -2.62, "lower_mark_eV": -6.3, "upper_mark_eV": -0.2}, "Cl 3p": {"electrons_per_atom": 5.5, "centre_eV": -4.89, "lower_mark_eV": -6.0, "upper_mark_eV": -3.7}}, "shares_within_0.3_eV_of_the_valence_band_top_percent": {"Zr 4d": 89, "Cl 3p": 8, "the rest": 3}, "shares_within_0.3_eV_of_the_conduction_band_bottom_percent": {"Zr 4d": 73, "Cl 3p": 18, "the rest": 9}, "shares_of_the_highest_filled_state_percent": {"Zr 4d": 86, "Cl 3p": 11, "the rest": 3}, "shares_of_the_lowest_empty_state_percent": {"Zr 4d": 73, "Cl 3p": 17, "the rest": 10}}, "ground_state": {"method": "r²SCAN+rVV10", "program": "our DFT code", "energy_above_hull_meV_per_atom": 0, "magnetic_order": "none"}, "notes_on_the_results": {"notes": ["The highest energy at which K 3p holds most of the states is −14.82 eV, and the next band begins 8.25 eV above that."]}, "run_times": {"this_property": ["Our DFT code, r²SCAN+rVV10 single point with density of states (50 atoms, 3×3×3 k-mesh, 144-point k-mesh for the density of states): 3.9 min on 16 vCPUs (AMD EPYC)."]}}